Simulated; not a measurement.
{"formula": "CrAsTe", "space_group": "Pca2_1", "property": "refractive index and optical absorption", "method": {"name": "r²SCAN by independent particles, moved to HSE06's gap, without excitons, local fields, phonons or spin–orbit coupling", "program": "dft", "known_error": "We have no test on magnets, and in our tests on 54 other crystals with direct gaps over 1.2 eV, it missed the refractive index measured below the gap by 3% on average."}, "notes": ["In a magnet one shift for all transitions is crude, and those within an ion's own shell, which colour many such crystals, are missing. If p, d or f levels of Te form a band edge, spin–orbit coupling mixes them, which can brighten a weak or forbidden transition, though not one that parity forbids.", "HSE06 can open a false gap in a magnetic chalcogenide, pnictide or intermetallic compound of V, Cr, Fe, Co or Ni that is really a metal, or make a real gap far too wide: in one of our tests three times the measured one.", "The onsets share the error of HSE06's gap. In our tests on 44 magnetic insulators of 3d metals, HSE06 missed the measured gap, mostly an edge of absorption, by 0.7 eV on average, and was usually too wide.", "Coordinates of k are in the reciprocal axes of the conventional cell.", "The remaining notes are on the crystal's structure and ground state.", "r²SCAN can choose the wrong magnetic order, or give one to a crystal that really has none."], "caution": "The crystal's structure or ground state is in some doubt; see the notes after the results.", "values": {"refractive_index_at_long_wavelengths": 3.95, "electronic_permittivity": 15.6, "refractive_index_at_589_nm": 5.03, "refractive_index_at_589_nm_by_polarisation": {"along a": 5.08, "along b": 4.94, "along c": 5.07}, "birefringence_at_long_wavelengths": 0.051, "birefringence_at_589_nm": 0.142, "abbe_number": null, "onset_of_direct_absorption_at_1_per_μm_eV": 1.48, "onset_above_band_gap_eV": 0.44, "onset_of_direct_absorption_at_10_per_μm_eV": 1.71, "direct_absorption_at_589_nm_per_μm": 27, "efficiency_of_an_ideal_solar_cell_0.5_μm_thick_by_direct_absorption_percent": 20.4}, "structure": {"cell": {"a": 6.395, "b": 6.403, "c": 6.397}, "sites": [["Cr", "4a", 0.0135, 0.2297, 0], ["As", "4a", 0.122, 0.1236, 0.3723], ["Te", "4a", 0.1136, 0.6401, 0.1087]], "relaxed_in": "r²SCAN", "starting_structure": "a calculated one from the Alexandria database"}, "ground_state": {"method": "r²SCAN", "program": "dft", "energy_above_hull_meV_per_atom": 6, "magnetic_order": "ferromagnetic"}, "notes_on_the_results": {"notes": ["Every transition is moved up by 0.29 eV, which makes the least direct gap 1.42 eV, as in HSE06. The band gap in HSE06 is 1.04 eV, and without phonons nothing is absorbed between the two.", "The transition across r²SCAN's least direct gap, at a point near k = (0, 0.24, 0.01), is weak: its Kane energy 2|p|²/m is 0.03 eV, as a mean over polarisations (0.09 along a, 0.00 along b and 0.00 along c). The first transition at that point whose mean Kane energy is 1 eV or more lies 1.27 eV higher.", "The polarisations' onsets lie close together: their spread, from where one reaches 1 per μm to where all do, is 0.06 eV.", "Up to 8 eV, the mean ε₂, smoothed by 0.1 eV, has a peak of 22 at 3.0 eV.", "Light of 589 nm lies above the direct gap, so the index there is the real part of a complex one, which we haven't tested and which can change fast with the wavelength. The mean index doesn't rise from 656 nm to 486, where it is 5.06 and 4.56, so it has no Abbe number.", "Sunlight (AM1.5G) offers 46.2 mA/cm² above the band gap of 1.04 eV, of which a film 500 nm thick on a mirror, with no reflection at its front, absorbs 30.2 by direct transitions. With only the radiative loss of a perfect absorber with that gap, a film's efficiency would be 20.4%. With so indirect a gap a real film also absorbs with a phonon's help, as silicon does, and could be far more efficient.", "The remaining notes are on the crystal's structure and ground state.", "Without a U, the gap in r²SCAN of a compound with moments on an open d shell can be several times too narrow."]}, "run_times": {"this_property": ["HSE06 single point with band energies, 2 runs (12 atoms, 36 k-points, bands at 13 k-points, spin-polarised): 79 s to 1.7 min each on 16 vCPUs (AMD EPYC).", "PBEsol+U single point, 6 runs (12 atoms, 3×3×3 k-mesh, spin-polarised): 13 to 23 s each on 4 vCPUs (AMD EPYC), summing to 1.9 min.", "PBEsol+U search for the lowest filling of the orbitals (12 atoms, 3×3×3 k-mesh, spin-polarised, light settings): 19 s on 4 vCPUs (AMD EPYC).", "r²SCAN single point with independent-particle optics (12 atoms, 128 k-points, 166 bands, k·p interpolation between the k-points, spin-polarised): 3.7 min on 4 vCPUs (AMD EPYC).", "r²SCAN single point with independent-particle optics (12 atoms, 128 k-points, 1 k-point for the optics, 38 empty bands, spin-polarised): 2.3 min on 4 vCPUs (AMD EPYC).", "Together these used 81 vCPU-minutes."]}}